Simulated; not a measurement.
{"series": "Ni*, on the clean faces of conductors", "what_changes": "the face", "about": "These values are gathered from the members' own records, and the series may have further members that aren't given here. A pair of members is compared in the methods that have both. The methods disagree on it if two put it in opposite orders, each by more than any stated margin, and it's otherwise too close to tell if one is within that margin. Signs are counted likewise. A percentage is null where the mean size is within the margin. Agreement between methods doesn't show that they're right.", "quantities": [{"quantity": "the energy of Ni(solid) → Ni*, in eV", "methods_and_checks": ["Plane-wave PAW DFT. rev-vdW-DF2 made the structures and vibrations, from starts that learned potentials proposed, and r²SCAN+rVV10, optB88-vdW and RPBE are single points on those structures. optB88-vdW is close kin to rev-vdW-DF2, so their agreement shows little, and RPBE has no dispersion, so it binds large fragments too weakly. A star marks what is adsorbed. Each fragment is alone in its cell on a clean face, where a film that grows is crowded and rough. Energies are electronic, with no zero-point energy unless they say so. Against 9 binding energies of H, O and small molecules on Ru, Rh and Ir, derived from measurements, the mean absolute error was 0.33 eV (29% of the mean size) in rev-vdW-DF2, 0.49 (43%) in r²SCAN+rVV10, 0.33 (29%) in optB88-vdW and 0.29 (25%) in RPBE. In rev-vdW-DF2, all of them were too strong. RPBE's error is mostly that of NH₃ and two alkanes, which it binds too weakly or not at all. In rev-vdW-DF2, 7 differences between them of over 0.2 eV (0.61 on average) were 25% off, and 100% had the right sign. So rev-vdW-DF2 missed our pass mark (0.2 eV and 25%, with differences under 50% off and 85% right in sign). Trends between faces are barely tested. No measured case had a halogen, a precursor or a large ligand, or was on Mo or a compound."], "members": [{"member": "Ni(111)", "rev-vdW-DF2": 1.17, "r²SCAN+rVV10": 1.26, "optB88-vdW": 1.11, "RPBE": 1.05}, {"member": "NiAl(100)", "rev-vdW-DF2": -0.21, "r²SCAN+rVV10": 0.05, "optB88-vdW": -0.28, "RPBE": -0.38}, {"member": "NiAl(110)", "rev-vdW-DF2": 0.96, "r²SCAN+rVV10": 1.2, "optB88-vdW": 0.92, "RPBE": 0.87}, {"member": "NiSi(010)", "rev-vdW-DF2": -0.43, "r²SCAN+rVV10": -0.46, "optB88-vdW": -0.39, "RPBE": -0.47}, {"member": "NiSi(111)", "rev-vdW-DF2": -0.51, "r²SCAN+rVV10": -0.51, "optB88-vdW": -0.49, "RPBE": -0.59}, {"member": "NiSi₂(111)", "rev-vdW-DF2": -0.28, "r²SCAN+rVV10": -0.28, "optB88-vdW": -0.23, "RPBE": -0.4}, {"member": "Ni₂Al₃(10-11)", "rev-vdW-DF2": -0.06, "r²SCAN+rVV10": 0.2, "optB88-vdW": -0.13, "RPBE": -0.2}, {"member": "δ-Ni₂Si(100)", "rev-vdW-DF2": 0.06, "r²SCAN+rVV10": 0.2, "optB88-vdW": 0.02, "RPBE": -0.08}], "agreement": {"margin": 0.05, "all methods but RPBE": {"on_each_member's_sign": {"agree": 5, "disagree": 1, "too_close_to_tell": 2}, "on_each_pair's_order": {"agree": 25, "disagree": 0, "too_close_to_tell": 3}}, "all methods": {"on_each_member's_sign": {"agree": 5, "disagree": 2, "too_close_to_tell": 1}, "on_each_pair's_order": {"agree": 25, "disagree": 0, "too_close_to_tell": 3}}, "r²SCAN+rVV10 against rev-vdW-DF2": {"on_each_member's_sign": {"agree": 6, "disagree": 1, "too_close_to_tell": 1}, "on_each_pair's_order": {"agree": 26, "disagree": 0, "too_close_to_tell": 2}, "mean_difference": 0.12, "mean_absolute_difference_as_percent_of_the_mean_size": 27.7, "mean_absolute_difference_in_changes_between_members_as_percent_of_their_mean_size": 20.6}, "optB88-vdW against rev-vdW-DF2": {"on_each_member's_sign": {"agree": 7, "disagree": 0, "too_close_to_tell": 1}, "on_each_pair's_order": {"agree": 27, "disagree": 0, "too_close_to_tell": 1}, "mean_difference": -0.0212, "mean_absolute_difference_as_percent_of_the_mean_size": 10.6, "mean_absolute_difference_in_changes_between_members_as_percent_of_their_mean_size": 8.2}, "RPBE against rev-vdW-DF2": {"on_each_member's_sign": {"agree": 7, "disagree": 1}, "on_each_pair's_order": {"agree": 27, "disagree": 0, "too_close_to_tell": 1}, "mean_difference": -0.112, "mean_absolute_difference_as_percent_of_the_mean_size": 24.5, "mean_absolute_difference_in_changes_between_members_as_percent_of_their_mean_size": 6.8}}}]}